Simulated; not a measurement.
{"formula": "YHfZr2P4", "space_group": "P2/m", "property": "electric field gradients and quadrupole couplings", "method": {"name": "r²SCAN", "program": "dft", "known_error": "In our tests on 74 crystals, 83 quadrupole couplings of various elements lay typically 10% from the measured ones, and within 25% four times in five, though small ones can be far off."}, "notes": ["The gradients are for atoms at rest. Vzz is the tensor's principal value of largest size. A coupling is the size of eQVzz/h, for the isotope's tabulated quadrupole moment Q (Stone, IAEA, INDC(NDS)-0833, 2021). A site's number counts its element's sites in the structure's order.", "Spin–orbit coupling is left out, which can move the gradients at and beside Hf. In our tests it moved some heavy elements' by next to nothing, and Bi's in Bi₂Se₃ by over half."], "values": {"sites": {"Y": {"Vzz_1e21_V_per_m2": -0.51, "asymmetry": 0.32}, "Hf": {"Vzz_1e21_V_per_m2": -3.55, "asymmetry": 0.37, "Vzz_axis": "at 30° to its shortest bond (to P)", "isotope": "177Hf", "quadrupole_coupling_size_MHz": 289, "highest_NQR_line_MHz": 61.1}, "Zr1": {"Vzz_1e21_V_per_m2": -1.43, "asymmetry": 0.48, "isotope": "91Zr", "quadrupole_coupling_size_MHz": 6.06, "highest_NQR_line_MHz": 1.75}, "Zr2": {"Vzz_1e21_V_per_m2": -1.16, "asymmetry": 0.14, "isotope": "91Zr", "quadrupole_coupling_size_MHz": 4.95, "highest_NQR_line_MHz": 1.48}, "P1": {"Vzz_1e21_V_per_m2": -1.06, "asymmetry": 0.1}, "P2": {"Vzz_1e21_V_per_m2": 1.01, "asymmetry": 0.13}}}, "structure": {"cell": {"a": 6.565, "b": 3.783, "c": 6.567, "beta": 109.28}, "sites": [["Y", "1a", 0, 0, 0], ["Hf", "1e", 0.5, 0.5, 0], ["Zr", "1f", 0, 0.5, 0.5], ["Zr", "1g", 0.5, 0, 0.5], ["P", "2m", 0.2578, 0, 0.7488], ["P", "2n", 0.261, 0.5, 0.2575]], "relaxed_in": "r²SCAN", "starting_structure": "a calculated one from the Alexandria database"}, "ground_state": {"method": "r²SCAN", "program": "dft", "energy_above_hull_meV_per_atom": 56, "magnetic_order": "none"}, "notes_on_the_results": {"notes": ["At Y, Zr1, Zr2, P1 and P2, a coarser mesh of k-points may change the gradient by up to a quarter, or by 0.04 × 10²¹ V/m² where it is small."]}, "run_times": {"this_property": ["r²SCAN single point with electric field gradients, 2 runs (8 atoms): 19 s (1,170 k-points) and 24 s (2,574 k-points) on 16 vCPUs (AMD EPYC)."]}}